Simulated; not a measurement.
{"fragment": "CH2C(O)O", "formula": "C2H2O2", "face": "Ir(100)", "about": "Part of a network of reactions for the thermal atomic layer deposition of Ir on itself. The slab was cut from the crystal at rev-vdW-DF2's lattice (a = 3.859 Å), and is 7.7 Å thick, with its lowest 60% of atoms held. In rev-vdW-DF2 its surface energy is 22% above that of the lowest face that was tried, (111). In rev-vdW-DF2's tests of this slab with Cl, CO and an adatom, a finer k-mesh than the energies' moved an energy of adsorption by up to 0.009 eV (0.5%), a wider cell (where the site was the same) by 0.02 eV (0.9%), and more held layers by 0.06 eV (3.3%), where the percentages are of those energies' mean size. This face is as it was cut. A real clean Ir(100) takes on a denser, nearly hexagonal top layer, which many adsorbates undo, and which wasn't calculated.", "method": "Plane-wave PAW DFT. rev-vdW-DF2 made the structures and vibrations, from starts that learned potentials proposed, and r²SCAN+rVV10, optB88-vdW and RPBE are single points on those structures. optB88-vdW is close kin to rev-vdW-DF2, so their agreement shows little, and RPBE has no dispersion, so it binds large fragments too weakly. A star marks what is adsorbed. Each fragment is alone in its cell on a clean face, where a film that grows is crowded and rough. Energies are electronic, with no zero-point energy unless they say so. The slab is Ir80, with its lowest 48 atoms held, in a cell of 1.19 nm² by 25 Å, with a dipole correction. Its k-mesh is 2×2 shifted for structures and 3×3 shifted for energies, which are extrapolated from a Gaussian smearing of 0.2 eV. Each energy had a search for lower electronic states. rev-vdW-DF2's also tested for a magnet, and the other methods have spin only where it found one. Free molecules and solids were relaxed in rev-vdW-DF2 too, in cells and meshes of their own, and each method has one cutoff for them and the slab. Atoms count as bonded within 1.22 times the sum of their covalent radii plus 0.1 Å, and hollows of different stacking aren't told apart. Wavenumbers are with the slab held still, so by the reduced mass the stretch of a bond to one of its atoms is too low, by up to about half where that atom is much the lighter.", "search": "The learned potential PET-MAD relaxed 112 starts, which were made by docking it at random sites. It then tried 64 changes to the lowest. Another learned potential relaxed 144 more starts. DFT relaxed 2 of the proposed structures.", "known_errors": ["Against 9 binding energies of H, O and small molecules on Ru, Rh and Ir, derived from measurements, the mean absolute error was 0.33 eV (29% of the mean size) in rev-vdW-DF2, 0.49 (43%) in r²SCAN+rVV10, 0.33 (29%) in optB88-vdW and 0.29 (25%) in RPBE. In rev-vdW-DF2, all of them were too strong. RPBE's error is mostly that of NH₃ and two alkanes, which it binds too weakly or not at all. In rev-vdW-DF2, 7 differences between them of over 0.2 eV (0.61 on average) were 25% off, and 100% had the right sign. So rev-vdW-DF2 missed our pass mark (0.2 eV and 25%, with differences under 50% off and 85% right in sign). Trends between faces are barely tested. No measured case had a halogen, a precursor or a large ligand, or was on Mo or a compound.", "A random 75 early fragments were searched again, about three times as hard and from another seed. In rev-vdW-DF2 that found a state over 0.1 eV lower (3% of a mean formation energy) in 6 of them, by at most 0.8 eV. The larger ones among them had had about 50 to 65 starts on PET-MAD, where later ones have 112."], "formation_energy_eV": {"reaction": "2 CH4(g) + 2 H2O(g) → CH2C(O)O* + 5 H2(g)", "rev-vdW-DF2": 1.77, "r²SCAN+rVV10": 1.81, "optB88-vdW": 1.7, "RPBE": 3.21, "range": "1.51 eV, 71% of their mean size (0.11 eV without RPBE)", "signs": "agree"}, "in_rev-vdW-DF2": {"bonded": "C to 1 Ir; O to 1 Ir; O to 2 Ir", "bonds_to_the_slab_Å": {"C1–Ir(s)": [2.15], "O5–Ir(s)": [2.09], "O6–Ir(s)": [2.19, 2.19]}, "own_bonds_Å": {"C1–H2": 1.09, "C1–H3": 1.09, "C1–C4": 1.45, "C4–O5": 1.29, "C4–O6": 1.35}, "bader_charge_e": -0.73, "bader_charges_e": {"C1": -0.1, "H2": 0.07, "H3": 0.07, "C4": 1.28, "O5": -1.05, "O6": -1.01}, "work_function_eV": {"clean": 5.81, "with_it": 5.55}, "d_band_centre_of_the_bonded_atoms_when_clean_eV": -2.02, "largest_move_of_a_slab_atom_Å": 0.11, "wavenumbers_cm-1": "145 163 207 291 354 424 465 602 637 755 853 965 991 1178 1334 1410 3015 3100", "poses_and_their_eV_above_it_on_the_structures_mesh": [["C to 1 Ir; O to 1 Ir; O to 2 Ir", 0.0], ["C to 2 Ir; H to 1 Ir; O to 2 Ir", 0.51]], "structure_Å": "C1 0.00 0.00 2.19; H2 -0.95 -0.10 2.72; H3 0.63 0.82 2.54; C4 0.68 -1.26 1.97; O5 0.08 -2.39 2.09; O6 1.99 -1.26 1.64; Ir(s) -0.36 0.17 0.08; Ir(s) -0.38 -2.69 0.07; Ir(s) 2.46 -2.69 0.05; Ir(s) 2.44 0.17 0.05"}, "run_times": ["a search for a fragment's poses with the learned potential PET-MAD (86 atoms): 706 s on 16 vCPUs (Intel Xeon).", "relaxations with a learned potential, and not DFT (86 atoms): 23 s on one shared H100.", "rev-vdW-DF2 relaxation of a slab, 3 runs (80 to 86 atoms): 58 to 149 s each on 16 vCPUs (AMD EPYC, Intel Xeon).", "rev-vdW-DF2 single point on a slab, with a search for lower electronic states, 3 runs (80 to 86 atoms): 29 to 641 s each on 16 vCPUs (AMD EPYC).", "r²SCAN+rVV10 single point on a slab, with a search for lower electronic states, 2 runs (80 to 86 atoms): 193 to 338 s each on 16 vCPUs (AMD EPYC).", "optB88-vdW single point on a slab, with a search for lower electronic states, 2 runs (80 to 86 atoms): 49 to 225 s each on 16 vCPUs (AMD EPYC, Intel Xeon).", "RPBE single point on a slab, with a search for lower electronic states, 2 runs (80 to 86 atoms): 56 to 77 s each on 16 vCPUs (AMD EPYC, Intel Xeon).", "rev-vdW-DF2 force constants of an adsorbate by finite differences in the DFT code (86 atoms): 984 s on 16 vCPUs (AMD EPYC)."]}